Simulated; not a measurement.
{"formula": "CuAuSe3S", "space_group": "P2_1/m", "property": "band gap under pressure", "method": {"name": "r²SCAN, from cells of slightly less and more volume with the shape and atoms relaxed, at 0 K", "program": "dft", "known_error": "In our tests of r²SCAN on nine mostly stiff crystals without moments, the gap's dE/d ln V was on average 1.0 eV from the measured one and its dE/dP 7 meV per GPa, though a soft crystal's error per GPa can be many times that."}, "notes": ["The slopes leave out spin–orbit coupling, which can change them.", "The remaining notes are on the crystal's structure and ground state.", "r²SCAN puts Cu's and Ag's filled d levels too high, so such a compound's gap is typically 0.6 to 1.1 eV too narrow, and can close."], "values": {"gap_slope_with_pressure_meV_per_GPa": -91.0, "gap_slope_with_log_volume_eV": 3.01, "least_direct_gap_slope_with_log_volume_eV": 1.33, "hydrostatic_bulk_modulus_GPa": 33.1}, "structure": {"cell": {"a": 4.403, "b": 7.392, "c": 8.01, "beta": 91.3}, "sites": [["Cu", "2e", 0.4848, 0.25, 0.3304], ["Au", "2a", 0, 0, 0], ["Se", "2e", 0.5626, 0.25, 0.6335], ["Se", "4f", 0.1092, 0.0027, 0.3067], ["S", "2e", 0.6851, 0.25, 0.07]], "relaxed_in": "r²SCAN", "starting_structure": "a calculated one, made by putting other elements into a structure from the Materials Project or the Crystallography Open Database and relaxing it with the learned potential PET-OMat"}, "ground_state": {"method": "r²SCAN", "program": "dft", "energy_above_hull_meV_per_atom": 28, "band_gap_eV": 0.1, "band_gap_with_spin_orbit_eV": 0.12, "magnetic_order": "none"}, "notes_on_the_results": {"notes": ["With 1% less and more volume (steps of 0.01 in ln V), and the shape and atoms relaxed, the pressure changes by +0.34 and −0.32 GPa, which is a bulk modulus of 33.1 GPa. Each 1% of volume changes a by 0.88%, b by 0.07% and c by 0.05%, and the angles too.", "The r²SCAN gap changes by −31 meV when squeezed and by +29 meV when stretched, so dE/d ln V is 3.01 eV and dE/dP is −91.0 meV per GPa.", "The least direct gap changes by −14 meV when squeezed and by +13 meV when stretched, so its dE/d ln V is 1.33 eV and its dE/dP is −40.3 meV per GPa."]}, "run_times": {"this_property": ["r²SCAN relaxation in a fixed cell, 7 runs (12 atoms, 160 k-points): from 12 s (4 steps) to 26 s (5 steps) on 16 vCPUs (AMD EPYC), summing to 2.3 min.", "r²SCAN single point with band energies, 3 runs (12 atoms, 90 k-points, bands at 160 k-points): 13 to 15 s each on 16 vCPUs (AMD EPYC), summing to 41 s.", "Together these used 48 vCPU-minutes."]}}